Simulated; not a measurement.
{"formula": "NaCeP2Se6", "space_group": "P2_1/c", "property": "the gap and the moments in a hybrid functional", "method": {"name": "a hybrid functional, starting from the crystal as relaxed in r²SCAN+rVV10", "program": "dft", "settings": {"hybrid": "B3LYP"}, "run_in": "B3LYP", "as_run": ["The DFT code calculated the crystal as relaxed in r²SCAN+rVV10, with no atom moved and in its magnetic order, in B3LYP, which has 20% exact exchange at every range, with parameters fitted to molecules."], "in_general": "Bands and any moments are made self-consistent in the hybrid from the ground state's magnetic order, with atoms held and without spin–orbit coupling. The less a crystal screens, the more exact exchange it needs. In our tests against 125 nonmagnetic solids' measured gaps, HSE06 was mostly nearer where PBE0 gave under 5 eV, which averaged 0.5 too wide. PBE0 was nearer above. Beyond 6.5 eV both fell short. The DFT code gives the levels and the moments, and our own scripts find the band edges among them."}, "notes": ["The DFT code calculated the crystal as relaxed in r²SCAN+rVV10, with no atom moved and in its magnetic order, in B3LYP, which has 20% exact exchange at every range, with parameters fitted to molecules."], "structure": {"cell": {"a": 12.112, "b": 7.681, "c": 11.686, "beta": 111.77}, "sites": [["Na", "4e", 0.1426, 0.1097, 0.3767], ["Ce", "4e", 0.3422, 0.6075, 0.5877], ["P", "4e", 0.1918, 0.6125, 0.2465], ["P", "4e", 0.3187, 0.0996, 0.7479], ["Se", "4e", 0.0833, 0.5015, 0.3392], ["Se", "4e", 0.1123, 0.7, 0.0557], ["Se", "4e", 0.2042, 0.2065, 0.1257], ["Se", "4e", 0.3079, 0.6785, 0.8525], ["Se", "4e", 0.4054, 0.1957, 0.9374], ["Se", "4e", 0.4488, 0.5261, 0.183]], "relaxed_in": "r²SCAN+rVV10", "starting_structure": "a measured one from the Crystallography Open Database"}, "values": {"band_gap_by_B3LYP_in_eV": 3.27}, "notes_on_the_results": {"notes": ["Band gap (B3LYP): 3.27 eV, direct, at Γ. Both edges belong to the majority spin. r²SCAN+rVV10's own gap is 0.98 eV, and direct, at the zone-boundary point k = (0.5, 0, 0). Here k is in the reciprocal axes of the conventional cell.", "Moments in B3LYP: Ce 0.99 (1.00 before) μB, with a net moment of 1.00 μB per formula unit."]}, "run_times": {"this_calculation": ["B3LYP single point (40 atoms, 9 k-points, spin-polarised): 32 min on 32 vCPUs (AMD EPYC).", "B3LYP single point with band energies (40 atoms, 9 k-points, bands at 3 k-points, spin-polarised): 22 min on 32 vCPUs (AMD EPYC).", "Together these used 29 vCPU-hours."]}}